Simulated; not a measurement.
{"formula": "InP3O9", "space_group": "Cc", "property": "phonon spectrum", "method": {"name": "harmonic phonons by finite displacements in r²SCAN", "program": "The DFT code for the forces and phonopy 4.13 for the dynamical matrices, with our own scripts for the force constants, their interpolation and the sums", "known_error": "In our tests of r²SCAN on insulators without moments, the highest optical frequency at Γ, without any longitudinal shift, was typically 1.3% from the measured one (91 crystals) and the entropy at 298 K 1.2% (62), with nine in ten within about 6 and 4%, but one soft polar mode was 30% too low. Those tests had phonopy's usual interpolation, and not this one, which hasn't been tested against measurement. It's least sure for the softest sound waves, which it can make too stiff or too soft, and so for the displacements, above all in layers, chains or molecules."}, "notes": ["The force constants are from frozen waves at 6 distinct wavevectors, on a superlattice that is at least 13 Å across.", "The LO–TO splitting is from Born charges and ε∞ found by perturbation theory with r²SCAN.", "The optical frequencies at Γ are without the shift of the longitudinal modes.", "The sums over the modes are given whether or not the crystal survives to each temperature, and leave out anharmonicity and thermal expansion.", "An instability between the calculated wavevectors could be missed, as could a weak one to a uniform strain.", "The Debye temperature is that of a Debye spectrum with the same mean frequency, and can lie far from the usual one, which rests on the sound waves.", "Wavevectors q are in the reciprocal axes of the conventional cell.", "The remaining notes are on the crystal's structure and ground state.", "The gap in r²SCAN is typically 20 to 30% too narrow, by our tests."], "structure": {"cell": {"a": 13.616, "b": 6.611, "c": 9.703, "beta": 127.56}, "sites": [["In", "4a", 0, 0.2352, 0], ["P", "4a", 0.1447, 0.1045, 0.8289], ["P", "4a", 0.2438, 0.4291, 0.7293], ["P", "4a", 0.355, 0.0835, 0.671], ["O", "4a", 0.0367, 0.1198, 0.831], ["O", "4a", 0.1359, 0.0478, 0.2086], ["O", "4a", 0.1605, 0.4167, 0.0973], ["O", "4a", 0.1685, 0.3211, 0.785], ["O", "4a", 0.2599, 0.2599, 0.6267], ["O", "4a", 0.27, 0.073, 0.0189], ["O", "4a", 0.3661, 0.4944, 0.8902], ["O", "4a", 0.397, 0.0142, 0.3372], ["O", "4a", 0.4523, 0.1621, 0.6598]], "relaxed_in": "r²SCAN", "starting_structure": "a calculated one from the Materials Project"}, "values": {"has_imaginary_modes": false, "highest_frequency_cm-1": 1330, "optical_frequencies_at_gamma_cm-1": [76, 93, 94, 104, 108, 116, 120, 127, 132, 141, 141, 164, 167, 177, 199, 210, 218, 219, 243, 252, 255, 264, 276, 281, 291, 300, 304, 336, 346, 355, 361, 366, 377, 390, 396, 410, 431, 440, 459, 470, 474, 495, 499, 512, 520, 531, 535, 553, 556, 590, 592, 665, 697, 708, 736, 758, 783, 944, 989, 1010, 1046, 1087, 1099, 1118, 1118, 1129, 1162, 1169, 1201, 1219, 1226, 1237, 1254, 1258, 1328], "highest_longitudinal_frequency_at_gamma_cm-1": 1330, "frequencies_at_zone_boundary_cm-1": {"q = (1, 0, 0)": [53, 62, 74, 80, 81, 90, 105, 106, 120, 128, 134, 137, 139, 158, 160, 177, 179, 195, 210, 211, 231, 234, 242, 258, 268, 272, 283, 299, 306, 316, 329, 337, 354, 361, 365, 376, 386, 399, 409, 430, 440, 464, 464, 483, 506, 510, 514, 520, 530, 540, 558, 560, 590, 602, 670, 695, 706, 742, 755, 780, 944, 1000, 1017, 1067, 1079, 1109, 1118, 1127, 1139, 1165, 1168, 1193, 1215, 1242, 1247, 1263, 1316, 1325], "q = (0, 0, 1/2)": [54, 54, 64, 64, 78, 78, 100, 100, 110, 110, 127, 127, 142, 142, 173, 173, 195, 195, 211, 211, 225, 225, 254, 254, 271, 271, 291, 291, 308, 308, 345, 345, 354, 354, 370, 370, 394, 394, 424, 424, 447, 447, 486, 486, 500, 500, 516, 516, 536, 536, 561, 561, 594, 594, 678, 678, 724, 724, 773, 773, 972, 972, 1041, 1041, 1097, 1097, 1115, 1115, 1146, 1146, 1189, 1189, 1235, 1235, 1242, 1242, 1326, 1326], "q = (1, 0, 1/2)": [55, 55, 79, 79, 89, 89, 98, 98, 126, 126, 138, 138, 147, 147, 168, 168, 194, 194, 209, 209, 233, 233, 253, 253, 259, 259, 295, 295, 306, 306, 339, 339, 352, 352, 373, 373, 392, 392, 421, 421, 447, 447, 482, 482, 498, 498, 515, 515, 544, 544, 560, 560, 592, 592, 677, 677, 728, 728, 771, 771, 971, 971, 1036, 1036, 1109, 1109, 1122, 1122, 1146, 1146, 1185, 1185, 1230, 1230, 1247, 1247, 1324, 1324], "q = (1/2, 1/2, 1/2)": [58, 67, 72, 79, 85, 88, 97, 103, 116, 127, 130, 135, 137, 147, 164, 171, 175, 194, 205, 226, 230, 238, 243, 250, 257, 268, 288, 292, 302, 308, 343, 345, 352, 357, 367, 374, 398, 401, 423, 426, 443, 446, 478, 487, 496, 503, 514, 516, 529, 535, 550, 562, 597, 598, 672, 676, 723, 732, 772, 776, 960, 968, 1046, 1062, 1099, 1110, 1113, 1119, 1150, 1153, 1177, 1183, 1226, 1238, 1249, 1260, 1304, 1315], "q = (1/2, 1/2, 0)": [66, 67, 71, 77, 83, 89, 96, 107, 113, 123, 130, 135, 142, 146, 160, 166, 188, 195, 208, 212, 225, 236, 245, 257, 262, 270, 286, 289, 305, 308, 334, 347, 356, 362, 364, 382, 390, 403, 409, 432, 439, 462, 469, 479, 499, 506, 515, 516, 531, 546, 548, 552, 597, 601, 667, 697, 700, 738, 773, 777, 944, 994, 1015, 1086, 1090, 1112, 1124, 1131, 1136, 1164, 1172, 1184, 1227, 1233, 1240, 1250, 1311, 1317]}, "dispersion_cm-1": {"(ζ, 0, 0)": {"ζ = 0": [0, 0, 0, 76, 93, 94, 104, 108, 117, 120, 128, 132, 141, 141, 164, 177, 179, 199, 210, 219, 220, 245, 255, 256, 264, 276, 291, 300, 300, 305, 336, 348, 355, 361, 366, 378, 390, 397, 410, 432, 440, 459, 470, 474, 495, 499, 512, 521, 531, 552, 556, 558, 592, 598, 667, 697, 708, 739, 759, 783, 944, 989, 1010, 1046, 1099, 1118, 1118, 1125, 1157, 1162, 1169, 1204, 1219, 1226, 1239, 1254, 1319, 1328], "ζ = 1/2*": [47, 53, 63, 65, 75, 98, 102, 111, 121, 125, 128, 134, 136, 147, 166, 167, 193, 198, 210, 213, 223, 240, 251, 256, 267, 269, 290, 299, 302, 310, 331, 344, 356, 361, 365, 376, 387, 399, 410, 431, 440, 461, 468, 479, 499, 503, 516, 517, 531, 549, 555, 559, 592, 600, 669, 695, 707, 739, 758, 781, 945, 994, 1013, 1055, 1091, 1113, 1119, 1125, 1149, 1163, 1169, 1198, 1217, 1238, 1244, 1254, 1317, 1328], "ζ = 1": [53, 62, 74, 80, 81, 90, 105, 106, 120, 128, 134, 137, 139, 158, 160, 177, 179, 195, 210, 211, 231, 234, 242, 258, 268, 272, 283, 299, 306, 316, 329, 337, 354, 361, 365, 376, 386, 399, 409, 430, 440, 464, 464, 483, 506, 510, 514, 520, 530, 540, 558, 560, 590, 602, 670, 695, 706, 742, 755, 780, 944, 1000, 1017, 1067, 1079, 1109, 1118, 1127, 1139, 1165, 1168, 1193, 1215, 1242, 1247, 1263, 1316, 1325]}, "(0, ζ, 0)": {"ζ = 0": [0, 0, 0, 76, 94, 94, 104, 109, 116, 121, 127, 133, 141, 141, 164, 167, 180, 200, 216, 218, 220, 243, 252, 259, 264, 281, 289, 291, 303, 304, 336, 346, 355, 361, 366, 377, 396, 397, 410, 431, 443, 460, 470, 474, 499, 506, 521, 531, 535, 537, 553, 556, 590, 594, 665, 702, 712, 736, 758, 783, 944, 991, 1046, 1058, 1087, 1110, 1118, 1129, 1150, 1164, 1171, 1201, 1219, 1228, 1237, 1258, 1295, 1330], "ζ = 1/2*": [52, 64, 73, 79, 85, 91, 100, 106, 117, 118, 128, 136, 144, 155, 161, 171, 184, 192, 200, 215, 216, 241, 251, 254, 262, 273, 284, 289, 305, 311, 331, 347, 357, 360, 366, 382, 389, 403, 409, 433, 440, 463, 469, 479, 498, 511, 515, 516, 532, 539, 548, 557, 597, 600, 668, 698, 699, 737, 773, 776, 944, 995, 1018, 1084, 1094, 1112, 1115, 1133, 1136, 1164, 1172, 1185, 1226, 1233, 1235, 1261, 1310, 1315], "ζ = 1": [53, 62, 74, 80, 81, 90, 105, 106, 120, 128, 134, 137, 139, 158, 160, 177, 179, 195, 210, 211, 231, 234, 242, 258, 268, 272, 283, 299, 306, 316, 329, 337, 354, 361, 365, 376, 386, 399, 409, 430, 440, 464, 464, 483, 506, 510, 514, 520, 530, 540, 558, 560, 590, 602, 670, 695, 706, 742, 755, 780, 944, 1000, 1017, 1067, 1079, 1109, 1118, 1127, 1139, 1165, 1168, 1193, 1215, 1242, 1247, 1263, 1316, 1325]}, "(0, 0, ζ)": {"ζ = 0": [0, 0, 0, 76, 93, 94, 104, 108, 119, 120, 127, 132, 141, 142, 164, 174, 177, 199, 210, 218, 219, 250, 255, 256, 264, 276, 287, 291, 300, 305, 336, 346, 355, 361, 366, 378, 390, 397, 413, 432, 440, 459, 474, 490, 495, 507, 512, 521, 531, 542, 555, 556, 592, 599, 666, 697, 708, 737, 760, 783, 966, 989, 1010, 1048, 1099, 1115, 1118, 1118, 1133, 1162, 1169, 1202, 1220, 1226, 1247, 1254, 1322, 1328], "ζ = 1/4*": [32, 33, 49, 73, 82, 82, 100, 105, 113, 122, 127, 132, 142, 144, 165, 174, 180, 197, 215, 217, 218, 238, 255, 255, 268, 270, 287, 296, 304, 306, 338, 349, 355, 357, 368, 373, 390, 401, 412, 435, 437, 454, 482, 488, 494, 506, 513, 519, 532, 540, 557, 559, 592, 597, 669, 689, 714, 733, 764, 780, 967, 981, 1023, 1048, 1097, 1106, 1116, 1116, 1138, 1155, 1177, 1199, 1225, 1230, 1245, 1250, 1323, 1328], "ζ = 1/2": [54, 54, 64, 64, 78, 78, 100, 100, 110, 110, 127, 127, 142, 142, 173, 173, 195, 195, 211, 211, 225, 225, 254, 254, 271, 271, 291, 291, 308, 308, 345, 345, 354, 354, 370, 370, 394, 394, 424, 424, 447, 447, 486, 486, 500, 500, 516, 516, 536, 536, 561, 561, 594, 594, 678, 678, 724, 724, 773, 773, 972, 972, 1041, 1041, 1097, 1097, 1115, 1115, 1146, 1146, 1189, 1189, 1235, 1235, 1242, 1242, 1326, 1326]}}, "density_of_states": {"bin_width_cm-1": 100, "percent_of_modes": [8, 14, 13, 12, 10, 11, 3, 5, 0, 3, 4, 9, 5, 3]}, "mean_frequency_cm-1": 530, "mean_frequency_by_element_cm-1": {"In": 173, "P": 648, "O": 531}, "debye_temperature_of_the_mean_frequency_K": 1018, "widest_gap_cm-1": 161, "branch_groups": [{"branches": 30, "range_cm-1": [0, 316], "kinetic_energy_percent": {"O": 66, "In": 19, "P": 15}}, {"branches": 22, "range_cm-1": [329, 565], "kinetic_energy_percent": {"O": 78, "P": 20}}, {"branches": 2, "range_cm-1": [589, 602], "kinetic_energy_percent": {"O": 75, "P": 24}}, {"branches": 4, "range_cm-1": [665, 742], "kinetic_energy_percent": {"P": 55, "O": 45}}, {"branches": 2, "range_cm-1": [755, 783], "kinetic_energy_percent": {"P": 73, "O": 27}}, {"branches": 2, "range_cm-1": [944, 1000], "kinetic_energy_percent": {"O": 84, "P": 16}}, {"branches": 10, "range_cm-1": [1010, 1204], "kinetic_energy_percent": {"O": 79, "P": 21}}, {"branches": 4, "range_cm-1": [1215, 1263], "kinetic_energy_percent": {"O": 57, "P": 43}}, {"branches": 2, "range_cm-1": [1295, 1330], "kinetic_energy_percent": {"O": 59, "P": 41}}], "zero_point_energy_meV_per_atom": 98.7, "vibrational_free_energy_meV_per_atom": {"50 K": 98, "100 K": 97, "200 K": 89, "298 K": 75, "600 K": 3, "1000 K": -143}, "vibrational_entropy_J_per_K_mol_atoms": {"50 K": 1.3, "100 K": 4.4, "200 K": 10.7, "298 K": 16.2, "600 K": 29.2, "1000 K": 40.5}, "isochoric_heat_capacity_J_per_K_mol_atoms": {"50 K": 2.7, "100 K": 6.4, "200 K": 12.0, "298 K": 15.6, "600 K": 21.0, "1000 K": 23.3}, "isochoric_specific_heat_at_298_K_J_per_g_K": 0.576, "mean_on_site_force_constant_N_per_m": {"In": 289, "P": 1044, "O": 402}, "rms_displacement_along_one_axis_at_298_K_Å": {"In": 0.079, "P": 0.08, "O": 0.112}, "rms_displacement_along_one_axis_at_0_K_Å": {"In": 0.035, "P": 0.041, "O": 0.062}, "rms_displacement_by_axis_at_298_K_Å": {"In": {"a": 0.076, "b": 0.079, "c": 0.078}, "P": {"a": 0.078, "b": 0.078, "c": 0.08}, "O": {"a": 0.108, "b": 0.114, "c": 0.111}}}, "ground_state": {"method": "r²SCAN", "program": "dft", "energy_above_hull_meV_per_atom": 0, "magnetic_order": "none"}, "notes_on_the_results": {"notes": ["For the interpolation, each force constant, apart from the dipoles' part, which is summed by Ewald's method, is shared among its pair's periodic images, with weights that fall as the seventh power of their distance, and the shares are then adjusted to meet Born and Huang's conditions of rotational invariance and zero stress. That leaves the modes at the superlattice's own wavevectors as they were calculated.", "The zone's boundary is listed only where a wave doubles the cell. The softest mode there has 74% of its kinetic energy on O and 21% on P. O moves furthest.", "The dispersion's lines are in the reciprocal axes of the conventional cell, and run from Γ up to the wave that doubles the primitive cell. A point with * is interpolated, which is least sure for the lowest branches, and can make a real mode imaginary, or an imaginary one real. At ζ = 0 the longitudinal modes have their shift for that direction."]}, "run_times": {"this_property": ["r²SCAN single point, 79 runs (26 atoms, 32 k-points): 18 to 29 s each on 4 vCPUs (AMD EPYC), summing to 32 min.", "r²SCAN single point, 273 runs (52 atoms, 16 k-points): 11 to 29 s each on 16 vCPUs, summing to 79 min.", "r²SCAN DFPT permittivity and Born charges with their ground state (26 atoms, 36 k-points, further k-points of its own for the field's response): 20 s on 16 vCPUs (AMD EPYC).", "phonopy, phonon spectrum and thermal properties from given force constants (26 atoms): 12 s on 4 vCPUs (AMD EPYC).", "phonopy, phonon spectrum and thermal properties from given force constants (26 atoms): 98 s on 1 vCPU (Intel Xeon).", "phonopy, phonon density of states from given force constants (26 atoms): 36 s on 1 vCPU (Intel Xeon).", "phonopy, phonon dispersion from given force constants (26 atoms): 1 s on 1 vCPU (Intel Xeon).", "Together these used 23 vCPU-hours."]}}